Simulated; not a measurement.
{"formula": "Y2SiO4(CO3)", "space_group": "P-1", "property": "relaxed structure and formation energy", "method": {"name": "r²SCAN", "program": "dft", "known_error": "On oxides and halides in our tests, it missed measured formation enthalpies by 0.07 eV per atom and volumes by 1% on average. Its competing phases and elements may have used one too. Put on one zero, their energies agreed within 0.13 meV per atom in nine of ten, but about one magnetic run in fifty ended in another state."}, "notes": ["A learned potential took the relaxation's first steps, and DFT finished it. No distortion of lower symmetry was looked for, except any that an order of spins or orbitals brings, so the crystal may be unstable against one.", "The hull is built from a list of measured and predicted phases of these elements, in the same method. Most of those were relaxed by a learned potential and then loosely by DFT, which in a few left the potential's cell as it was.", "In our tests the cohesive energies of 22 transition metals missed by 0.4 eV per atom on average, and a compound carries its elements' errors in proportion.", "A label such as Y1 counts that element's sites, in the structure's order.", "Our list of phases has no other structure of this formula, so none was compared.", "The gap in r²SCAN is typically 20 to 30% too narrow, by our tests."], "structure": {"cell": {"a": 6.464, "b": 6.579, "c": 6.654, "alpha": 95.62, "beta": 116.35, "gamma": 92.57}, "sites": [["Y", "2i", 0.2437, 0.3317, 0.3113], ["Y", "2i", 0.2489, 0.0858, 0.7983], ["Si", "2i", 0.2365, 0.842, 0.2587], ["C", "2i", 0.3054, 0.5891, 0.7666], ["O", "2i", 0.0204, 0.2483, 0.9377], ["O", "2i", 0.1567, 0.7159, 0.75], ["O", "2i", 0.1679, 0.0161, 0.4114], ["O", "2i", 0.2348, 0.4031, 0.6653], ["O", "2i", 0.3727, 0.6679, 0.4072], ["O", "2i", 0.3862, 0.9667, 0.1591], ["O", "2i", 0.4774, 0.3538, 0.122]], "relaxed_in": "r²SCAN", "before_relaxation": {"source": "a measured one from the Crystallography Open Database", "space_group": "P-1", "cell": {"a": 6.439, "b": 6.549, "c": 6.629, "alpha": 95.51, "beta": 116.36, "gamma": 92.56}, "sites": [["Y", "2i", 0.2428, 0.3322, 0.3106], ["Y", "2i", 0.2493, 0.086, 0.7975], ["Si", "2i", 0.2368, 0.8422, 0.2589], ["C", "2i", 0.3064, 0.5892, 0.765], ["O", "2i", 0.0196, 0.249, 0.9367], ["O", "2i", 0.1563, 0.7165, 0.7502], ["O", "2i", 0.1688, 0.0166, 0.4117], ["O", "2i", 0.2351, 0.4039, 0.6634], ["O", "2i", 0.3742, 0.6682, 0.4086], ["O", "2i", 0.3863, 0.9669, 0.1599], ["O", "2i", 0.4758, 0.3534, 0.1222]]}}, "values": {"formation_energy_eV_per_atom": -3.114, "energy_above_hull_meV_per_atom": 0, "cohesive_energy_eV_per_atom": 6.79, "band_gap_eV": 5.58, "gap_is_direct": false, "least_direct_gap_eV": 5.62, "density_g_per_cm3": 4.36, "volume_Å3_per_atom": 11.42, "magnetic_order": "none", "dimensions_of_bonding": 3, "is_polar": false, "nearest_neighbours_Å": {"C–O": 1.28, "Si–O": 1.61, "Y–O": 2.25}, "neighbours": {"Y1": "8 O (7 at 2.25 to 2.43 and 1 at 2.86 Å)", "Y2": "8 O at 2.29 to 2.48 Å", "Si": "4 O (1 at 1.61, 2 at 1.63 and 1 at 1.66 Å) [SiO₄ tetrahedron, angles 101 to 113°]", "C": "3 O (2 at 1.28 and 1 at 1.29 Å)", "O1 and O5": "1 Si at 1.61 to 1.63 Å and 2 Y at 2.25 to 2.35 Å", "O2, O4 and O7": "1 C at 1.28 to 1.29 Å and 2 Y at 2.34 to 2.48 Å", "O3": "1 Si at 1.66 Å and 3 Y (1 at 2.34, 1 at 2.38 and 1 at 2.44 Å)", "O6": "1 Si at 1.63 Å and 3 Y (1 at 2.29, 1 at 2.39 and 1 at 2.86 Å)"}, "shortest_distances_of_other_pairs_Å": {"Y–Si": 3.05, "Y–C": 3.17, "Y–Y": 3.49, "Si–Si": 3.82}, "lowest_mixture_of_other_formulas": [{"formula": "Y2Si2O7", "space_group": "C2/m", "share_of_atoms": 0.5, "formation_energy_eV_per_atom": -3.505, "structure_is_from": "the Materials Project"}, {"formula": "Y2(CO3)3", "space_group": "I2_13", "share_of_atoms": 0.318, "formation_energy_eV_per_atom": -2.433, "structure_is_by_analogy": true}, {"formula": "Y2O2(CO3)", "space_group": "C2/c", "share_of_atoms": 0.182, "formation_energy_eV_per_atom": -3.09, "structure_is_by_analogy": true}], "energy_above_that_mixture_meV_per_atom": -25}, "measured": ["Measured at an unlisted temperature: a = 6.439 Å, b = 6.549 Å, c = 6.629 Å, α = 95.51°, β = 116.36° and γ = 92.56° (Hughes et al., The Canadian Mineralogist 34, 817, 1996; COD 9004429). The relaxed volume is 1.2% larger. In the measured cell, the relaxed fractional coordinates put every atom within 0.02 Å of its measured place.", "Measured: density 4.47 g/cm³ (iimoriite-(Y), measured specific gravity, natural mineral).", "Measured: volume 11.28 Å³/atom (diffraction).", "Measured: volume 11.40 Å³/atom (diffraction)."], "notes_on_the_results": {"notes": ["Through its 8 O, Y1 shares a face with 1 Y, edges with 3 Y and 1 Si, and corners with 1 Y, 3 Si and 3 C. Through its 8 O, Y2 shares a face with 1 Y, edges with 4 Y and 1 Si, and corners with 1 Y, 3 Si and 3 C. Through its 4 O, Si shares edges with 2 Y, and corners with 6 Y. Through its 3 O, C shares corners with 6 Y.", "The formation energy is relative to hcp Y (ferromagnetic in r²SCAN, unlike the real metal; the moments lower that metal by about 40 meV per Y atom), diamond Si, graphite and O₂ molecules.", "The relaxed crystal is itself among the listed phases, one from the Materials Project, and the Materials Project or the COD lists a sample in its space group.", "No moments survive from a start with parallel spins.", "The band gap is indirect, from Γ to the zone-boundary point k = (0, 0.5, −0.5). The least direct gap lies at a point near k = (0.08, 0.33, 0.42). Here k is in the reciprocal axes of the conventional cell."]}, "run_times": {"relaxation_and_ground_state": ["The learned potential PET-MAD, first guess at the structure, which DFT may not use (22 atoms): 15 s on 4 vCPUs (Intel Xeon).", "r²SCAN single point, 2 runs (22 atoms): 7 s (48 k-points, spin-polarised) and 13 s (180 k-points) on 16 vCPUs (AMD EPYC).", "r²SCAN relaxation (22 atoms, 48 k-points, 6 steps): 8 s on 16 vCPUs (AMD EPYC).", "r²SCAN single point with band energies, 3 runs (22 atoms, 48 k-points): from 8 s (bands at 15 k-points) to 15 s (bands at 154 k-points) on 16 vCPUs (AMD EPYC), summing to 32 s.", "Together these used 17 vCPU-minutes."]}}